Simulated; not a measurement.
{"formula": "RbVO(P2O7)", "space_group": "P2_1/c", "property": "electric field gradients and quadrupole couplings", "method": {"name": "r²SCAN", "program": "dft", "known_error": "In our tests on 74 crystals, 83 quadrupole couplings of various elements lay typically 10% from the measured ones, and within 25% four times in five, though small ones can be far off."}, "notes": ["The gradients are for atoms at rest. Vzz is the tensor's principal value of largest size. A coupling is the size of eQVzz/h, for the isotope's tabulated quadrupole moment Q (Stone, IAEA, INDC(NDS)-0833, 2021). A site's number counts its element's sites in the structure's order.", "The remaining notes are on the crystal's structure and ground state.", "In our tests on thirteen oxides of pentavalent V, the gap in r²SCAN was from 13% narrower than the measured one to 30% wider, and more often wider."], "caution": "Some of these results are doubtful; see the notes after them.", "values": {"sites": {"Rb": {"Vzz_1e21_V_per_m2": 3.35, "asymmetry": 0.69, "isotope": "87Rb", "quadrupole_coupling_size_MHz": 10.8, "highest_NQR_line_MHz": 5.82}, "V": {"Vzz_1e21_V_per_m2": -3.38, "asymmetry": 0.47, "Vzz_axis": "towards a neighbouring O", "isotope": "51V", "quadrupole_coupling_size_MHz": 4.26, "highest_NQR_line_MHz": 0.891}, "P1": {"Vzz_1e21_V_per_m2": 4.88, "asymmetry": 0.84}, "P2": {"Vzz_1e21_V_per_m2": -5.76, "asymmetry": 0.98}, "O1": {"Vzz_1e21_V_per_m2": -3.01, "asymmetry": 0.47, "isotope": "17O", "quadrupole_coupling_size_MHz": 1.86, "highest_NQR_line_MHz": 0.536}, "O2": {"Vzz_1e21_V_per_m2": 9.28, "asymmetry": 0.39, "isotope": "17O", "quadrupole_coupling_size_MHz": 5.75, "highest_NQR_line_MHz": 1.68}, "O3": {"Vzz_1e21_V_per_m2": 9.85, "asymmetry": 0.08, "isotope": "17O", "quadrupole_coupling_size_MHz": 6.1, "highest_NQR_line_MHz": 1.83}, "O4": {"Vzz_1e21_V_per_m2": 8.55, "asymmetry": 0.29, "isotope": "17O", "quadrupole_coupling_size_MHz": 5.29, "highest_NQR_line_MHz": 1.56}, "O5": {"Vzz_1e21_V_per_m2": 9.34, "asymmetry": 0.17, "isotope": "17O", "quadrupole_coupling_size_MHz": 5.78, "highest_NQR_line_MHz": 1.73}, "O6": {"Vzz_1e21_V_per_m2": 7.42, "asymmetry": 0.08, "isotope": "17O", "quadrupole_coupling_size_MHz": 4.59, "highest_NQR_line_MHz": 1.38}, "O7": {"Vzz_1e21_V_per_m2": 10.4, "asymmetry": 0.17, "isotope": "17O", "quadrupole_coupling_size_MHz": 6.46, "highest_NQR_line_MHz": 1.93}, "O8": {"Vzz_1e21_V_per_m2": 12.2, "asymmetry": 0.56, "isotope": "17O", "quadrupole_coupling_size_MHz": 7.56, "highest_NQR_line_MHz": 2.15}}}, "structure": {"cell": {"a": 4.694, "b": 9.078, "c": 16.617, "beta": 91.62}, "sites": [["Rb", "4e", 0.1487, 0.1654, 0.4187], ["V", "4e", 0.1033, 0.0851, 0.1656], ["P", "4e", 0.3515, 0.0879, 0.7416], ["P", "4e", 0.4077, 0.7043, 0.9002], ["O", "4e", 0.0356, 0.0229, 0.8981], ["O", "4e", 0.0958, -0.0185, 0.7415], ["O", "4e", 0.1615, 0.739, 0.3459], ["O", "4e", 0.2846, 0.253, 0.2554], ["O", "4e", 0.3501, 0.1825, 0.0922], ["O", "4e", 0.3201, 0.6427, 0.9781], ["O", "4e", 0.4141, 0.5335, 0.7003], ["O", "4e", 0.4647, 0.0686, 0.6516]], "relaxed_in": "r²SCAN", "starting_structure": "a measured one from the Crystallography Open Database"}, "ground_state": {"method": "r²SCAN", "program": "dft", "energy_above_hull_meV_per_atom": 0, "magnetic_order": "none"}, "notes_on_the_results": {"notes": ["By Löwdin's projections, V's d orbitals hold 3.14 electrons, and dxy + dx²−y² − (dxz + dyz)/2 − dz² is −0.32, with z along the axis of Vzz. These counts move charge from anions to cations, so they compare only between sites with like neighbours, and to about 0.03 electron. A positive imbalance makes Vzz more positive, but uneven p orbitals, which aren't counted, often outweigh it.", "Where the asymmetry is near 1, Vzz's sign and axis say little.", "The remaining notes are on the crystal's structure and ground state.", "Learned potentials relaxed some other structures of this formula and put them higher, and DFT didn't calculate them, so one may still be lower."]}, "run_times": {"this_property": ["r²SCAN single point with electric field gradients (48 atoms, 56 k-points): 29 s on 16 vCPUs (AMD EPYC).", "r²SCAN single point (48 atoms, 56 k-points): 47 s on 16 vCPUs (AMD EPYC).", "Together these used 20 vCPU-minutes."]}}